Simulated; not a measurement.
{"formula": "Sr2InGa", "space_group": "P4/mmm", "property": "magnetic ground state among collinear orders", "method": {"name": "r²SCAN", "program": "dft", "known_error": "On metals with no moment on V to Ni or in an f shell in our tests, it told rightly whether a magnet has a net moment or is an antiferromagnet in 4 of 7, gave moments to 7 of 18 that have no magnetic order, and made weak magnets' moments several times too large. Its competing phases and elements may have used any of our builds. Put on one zero, their energies agreed within 0.13 meV per atom in nine of ten, but about one magnetic run in fifty ended in another state."}, "notes": ["The moments are spins alone, and a site's is that within a sphere whose radius is about 0.4 of its atom's shortest bond."], "caution": "Some of these results are doubtful; see the notes after them.", "values": {"magnetic_order": "antiferromagnetic", "kind_of_order_is_decided_in_this_method": true, "net_moment_μB_per_formula_unit": 0.0, "site_moments_μB": {"In": [0.26, -0.26], "Ga": [0.34, -0.34]}, "list_of_orders": [{"order": "the ground state's order (spins opposed in all of the Ga–In pairs at 3.97 Å)", "energy_meV_per_magnetic_atom": -5.9}, {"order": "no moments", "energy_meV_per_magnetic_atom": 0}]}, "structure": {"cell": {"a": 5.64, "c": 3.992}, "sites": [["Sr", "2e", 0, 0.5, 0.5], ["In", "1a", 0, 0, 0], ["Ga", "1c", 0.5, 0.5, 0]], "relaxed_in": "r²SCAN", "starting_structure": "a calculated one from the Alexandria database"}, "ground_state": {"method": "r²SCAN", "program": "dft", "energy_above_hull_meV_per_atom": 78}, "notes_on_the_results": {"notes": ["By their coarse meshes of k-points, the list's energies can be several meV off.", "Spins are opposed in all of the Ga–In pairs at 3.99 Å and in all of the Ga–Ga pairs at 3.99 Å. Only some starts reach its moments, and DFT often gives such a metal moments that the real one lacks, so this one's may not be real.", "This is the lowest state found from seven collinear starts. The list's distances and energies, per In or Ga atom, are from rougher runs with fewer k-points, on the structure relaxed from parallel spins. With the two compared states relaxed and with the full k-points, this state lies 7.7 meV per In or Ga atom below the state without moments."]}}